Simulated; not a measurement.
{"formula": "NbP4O12", "space_group": "C2/c", "property": "effective masses", "method": {"name": "r²SCAN without spin–orbit coupling or phonons, as the bare bands' conductivity masses, averaged over each edge's carriers at 300 K", "program": "The DFT code and BoltzTraP2 26.3.1"}, "notes": ["A carrier's mass is the harmonic mean over directions.", "The distance to the next band is the least at one k-point, among the states within 0.1 eV of the edge.", "The moments are held in their order, which a real crystal may have lost at 300 K. Another order, even of nearly the same energy, can halve or double a heavy mass.", "Values are capped at 50 mₑ. A heavier mass is only rough, and the interpolation's noise can make it far too light.", "Coordinates of k are in the reciprocal axes of the conventional cell.", "The remaining notes are on the crystal's structure and ground state.", "r²SCAN can choose the wrong magnetic order, or give one to a crystal that really has none."], "caution": "Some of these results are doubtful; see the notes after them.", "values": {"electron_mass_mₑ": "over 50", "electron_masses_by_direction_mₑ": {"at 9° from a": 36, "along b": "over 50", "at 9° from the normal to the ab plane": "over 50"}, "electron_density_of_states_mass_mₑ": 17, "effective_density_of_conduction_states_at_300_K_per_cm3": 1.7e+21, "conduction_bottom_at": "zone-boundary point k = (1, 0, 0)", "distance_to_the_next_conduction_band_of_its_spin_eV": 0.03, "hole_mass_mₑ": "over 50", "hole_masses_by_direction_mₑ": {"along b": 36, "along c": "over 50", "normal to the bc plane": "over 50"}, "hole_density_of_states_mass_mₑ": 18, "effective_density_of_valence_states_at_300_K_per_cm3": 1.9e+21, "valence_top_at": "zone-boundary point k = (0, 0, 0.5)", "distance_to_the_next_valence_band_of_its_spin_eV": 3.0}, "structure": {"cell": {"a": 12.141, "b": 8.367, "c": 10.356, "beta": 121.42}, "sites": [["Nb", "4e", 0, 0.0547, 0.25], ["P", "8f", -0.0003, 0.2638, 0.973], ["P", "8f", 0.2009, 0.4844, 0.1871], ["O", "8f", 0.0282, 0.1244, 0.9058], ["O", "8f", 0.0248, 0.2328, 0.4018], ["O", "8f", 0.1131, 0.3616, 0.6602], ["O", "8f", 0.1179, 0.3846, 0.033], ["O", "8f", 0.1856, 0.0432, 0.3251], ["O", "8f", 0.2294, 0.4024, 0.3248]], "relaxed_in": "r²SCAN", "starting_structure": "a calculated one from the Materials Project"}, "ground_state": {"method": "r²SCAN", "program": "dft", "energy_above_hull_meV_per_atom": 16, "magnetic_order": "antiferromagnetic", "kind_of_order_is_decided_in_this_method": false}, "notes_on_the_results": {"notes": ["Electrons, whose edge lies at the zone-boundary point k = (1, 0, 0): 35.7 mₑ at 9° from a, 67 along b and 180 at 9° from the normal to the ab plane, with a harmonic mean of 62. Their density-of-states mass, with all bands and valleys, is 16.5 mₑ. At the edge's own wavevector, the next band of its spin lies 0.09 eV higher. Among the states within 0.1 eV of the edge, that vertical distance falls to about 0.03 eV.", "Holes, whose edge lies at the zone-boundary point k = (0, 0, 0.5): 35.9 mₑ along b, 57 along c and 3600 normal to the bc plane, with a harmonic mean of 66. Their density-of-states mass, with all bands and valleys, is 18.2 mₑ. At the edge's own wavevector, the next band of its spin lies 3.04 eV lower. Among the states within 0.1 eV of the edge, that vertical distance falls to about 3.00 eV.", "The gap of these bands, 0.96 eV, is well under HSE06's, 2.37, so their edges may be other states than the real ones, or have other shapes.", "The remaining notes are on the crystal's structure and ground state.", "Learned potentials relaxed some other structures of this formula and put them higher, and DFT didn't calculate them, so one may still be lower.", "The magnetic order is undecided, since the lowest states are too close to rank with confidence.", "The gap depends on the order: in r²SCAN and on the same k-points, another state, with a net moment of 1.0 μB per formula unit, has a gap that is 0.20 eV narrower.", "Without a U, the gap in r²SCAN of a compound with moments on an open d shell can be several times too narrow."], "on_the_method": {"known_error": "We have no test on magnets or on bands as narrow as its electrons' and holes', whose masses depend strongly on the functional, and whose real carriers often hop as small polarons."}}, "run_times": {"this_property": ["r²SCAN single point with band energies, 4 runs (34 atoms, 100 k-points, spin-polarised): from 41 s (bands at 40 k-points) to 5.5 min (bands at 320 k-points) on 16 vCPUs, summing to 12 min.", "BoltzTraP2, band interpolation and Boltzmann transport (34 atoms, 8 bands, 42 irreducible k-points): 3 s on 4 vCPUs (AMD EPYC).", "Together these used 3.2 vCPU-hours."]}}